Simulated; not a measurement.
{"material": "amorphous Al₅₀B₅₀ oxide", "nominal_atomic_percent": {"Al": 20.0, "B": 20.0, "O": 60.0}, "how_its_cells_were_made": "The learned potential PET-MAD-S 1.6 cooled 6 melts of about 100 atoms (starting temperature 3200 to 3600 K) at 88 to 99 K/ps, with its pressure corrected to DFT's, to 45% of their starting temperature, and then to 300 K in a few ps. VASP, in r²SCAN+rVV10 without spin, then relaxed each glass's atoms and volume at 0 K. Springs kept the hot anions from pairing. So fast a quench leaves more disorder than a real glass has, and the composition may really crystallise or unmix.", "cell": "Number 6 of 6. One cell's values scatter about the glass's.", "atoms_in_the_cell": {"Al": 20, "B": 20, "O": 60}, "structure": {"method": "A learned potential's quench, last relaxed in r²SCAN+rVV10 by our DFT code.", "cubic_cell_side_angstrom": 10.417, "positions_angstrom": {"Al": [[7.67, 9.84, 10.06], [7.63, 8.82, 2.67], [2.19, 4.22, 2.58], [4.03, 0.32, 5.54], [9.94, 1.4, 8.8], [6.77, 5.7, 2.52], [3.93, 4.87, 8.11], [10.29, 2.42, 1.37], [2.7, 1.11, 0.85], [5.33, 1.94, 7.25], [1.19, 6.14, 8.39], [5.78, 1.58, 10.2], [5.54, 0.14, 2.36], [6.43, 9.2, 7.08], [0.31, 9.99, 0.6], [1.01, 0.51, 4.6], [9.65, 5.19, 6.09], [8.58, 5.32, 9.09], [2.35, 5.63, 5.63], [1.07, 3.93, 9.93]], "B": [[3.47, 2.29, 9.31], [8.24, 7.36, 0.83], [1.87, 8.96, 9.02], [5.22, 6.17, 0.15], [5.05, 6.57, 6.77], [3.85, 3.3, 5.22], [7.5, 2.4, 7.96], [9.56, 7.46, 4.32], [1.76, 0.13, 7.25], [6.97, 4.59, 6.59], [7.46, 3.62, 4.16], [0.66, 3.39, 4.67], [8.02, 1.46, 3.18], [6.51, 4.14, 0.14], [3.31, 9.51, 2.99], [5.03, 7.65, 2.17], [3.1, 6.78, 3.17], [8.74, 9.64, 5.18], [4.21, 2.61, 2.84], [0.8, 8.71, 3.03]], "O": [[5.2, 0.16, 6.84], [3.66, 6.34, 7.02], [7.0, 9.16, 8.68], [10.08, 3.6, 5.55], [6.57, 1.56, 8.62], [5.67, 3.15, 0.41], [0.89, 3.92, 1.39], [7.39, 0.2, 3.1], [0.2, 8.81, 1.85], [6.69, 3.19, 7.13], [2.37, 9.47, 7.82], [3.64, 10.33, 1.83], [5.64, 7.73, 6.56], [0.86, 5.88, 6.66], [5.71, 5.3, 6.93], [5.25, 1.82, 2.81], [4.81, 5.63, 9.43], [1.79, 9.82, 10.09], [9.9, 10.3, 5.05], [7.56, 4.05, 9.72], [5.4, 6.58, 3.03], [1.02, 2.17, 4.13], [10.32, 5.17, 9.17], [1.81, 9.65, 3.46], [4.94, 7.35, 0.75], [4.07, 1.18, 9.91], [7.67, 2.26, 4.26], [0.82, 0.91, 7.75], [2.92, 6.77, 4.49], [3.55, 8.07, 2.62], [9.18, 6.37, 4.92], [8.19, 8.76, 0.93], [2.26, 0.38, 5.93], [7.42, 4.19, 2.93], [3.24, 4.11, 6.08], [4.18, 9.99, 4.03], [8.94, 1.83, 2.25], [1.42, 4.48, 4.22], [2.83, 5.8, 2.27], [6.22, 5.36, 0.82], [8.76, 2.17, 7.82], [0.42, 7.77, 3.94], [8.01, 6.93, 2.14], [3.94, 3.57, 3.87], [1.35, 7.72, 9.05], [5.89, 8.8, 2.42], [7.77, 9.74, 6.06], [7.23, 4.48, 5.21], [8.24, 5.16, 7.29], [8.6, 8.54, 4.16], [2.29, 2.52, 9.88], [10.2, 2.64, 10.01], [4.15, 2.93, 8.29], [9.39, 0.07, 9.89], [4.42, 2.11, 5.68], [2.3, 4.87, 8.9], [0.98, 1.02, 1.4], [8.37, 6.72, 10.1], [6.47, 0.32, 0.67], [3.14, 2.66, 1.96]]}}, "density": {"method": "The volume that VASP's r²SCAN+rVV10 gave after the learned potential's quench.", "known_error": "It was 4% from the measured density (root mean square) in 45 oxide glasses and dense films.", "g_per_cm3": 2.52}, "thermal_conductivity": {"method": "Calculated by the harmonic theory of Allen and Feldman, in r²SCAN+rVV10 without spin, by our plane-wave PAW DFT code. That relaxed the cell's atoms again at its volume, to 0.003 eV/Å, and found its force constants by perturbation theory, at 500 eV and Γ. They were interpolated to 4×4×4 wavevectors, with the long-ranged forces of the Born charges. A mode's diffusivity sums its couplings to the others by the heat flux, and we gave that sum's delta function a Gaussian's standard deviation of 1.8 meV, which is four spacings of the lower half of the modes. The modes have Bose–Einstein statistics, and the structure is frozen at every temperature. Anharmonicity, the long free paths of sound waves, any electrons' heat and a film's interfaces are left out.", "known_error": "It usually reads low, and it failed its check on films. For about 55 bulk oxide glasses at room temperature, it gave a median 0.8 of the measured value, and 0.65 to 1.1 for eight in ten. About a quarter of those were measured as diffusivities, which we multiplied by our own heat capacities. For 19 oxide and nitride films the median was 0.8 too, but that range was 0.5 to 1.6, and it predicted the changes between one laboratory's films no better than assuming none. In–Zn and In–Ga–Zn oxides read 0.45 to 0.75, and no oxide of Hf or Zr could be checked. Other temperatures are nearly unchecked, and the cold values can be much lower still, as Si₃N₄'s was at 100 K.", "at_300_k_w_per_m_k": 0.948, "along_x_y_and_z_at_300_k_w_per_m_k": [0.989, 0.959, 0.897], "by_temperature_w_per_m_k": {"100 K": 0.413, "150 K": 0.61, "200 K": 0.756, "250 K": 0.866, "300 K": 0.948, "400 K": 1.06, "500 K": 1.13, "600 K": 1.18}}, "dielectric_response": {"method": "Perturbation theory in r²SCAN+rVV10 by our DFT code, on a shifted 2×2×2 mesh, with the ions' part from the harmonic modes at Γ. One soft mode can dominate that part in a cell.", "known_error": "These weren't themselves checked against measurements. In 356 oxide cells both constants were a median 2% above those of a method in VASP, whose static constant erred by about 25% against measured oxides. That one was 1.6 to 1.8 times too high for five of nine films with much La or Zr, and only 0.4 to 0.6 of the four highest measured constants, those of Nb₂O₅, SrTa₂O₆, LaLuO₃ and a bismuth borate.", "electronic_dielectric_constant": 2.5, "static_dielectric_constant": 6.06, "mean_born_charges_e": {"Al": 2.79, "B": 2.24, "O": -1.68}}, "run_times": ["r²SCAN+rVV10 relaxation, perturbation theory with a field and Allen–Feldman sums in our DFT code (100 atoms): 416 s on 16 vCPUs (AMD EPYC)."]}